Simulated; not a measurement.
{"formula": "KMoP2O7", "space_group": "P2_1/c", "property": "magnetic ordering temperature, exchange couplings and magnons", "method": {"name": "r²SCAN+U (U = 2.7 eV on Mo) fit to collinear orders' energies, with a classical Monte Carlo", "program": "The DFT code and UppASD 6.0.2", "known_error": "On oxides and fluorides with a U it was mostly too low, and came within a quarter of the measured ordering temperature for 7 of 9 in our first test but only 1 of 11 in a second, where it gave 0.1 to 2 times the measured one, and it was far too high for a ferromagnetic iodide."}, "notes": ["The couplings are from the energies of collinear orders, with the relaxed crystal held. 14 runs were made, in cells of up to 88 atoms. The k-meshes have 12 to 20 points.", "The magnons are from linear spin-wave theory without anisotropy.", "The Curie–Weiss temperature is much rougher than an ordering temperature, and can have the wrong sign where couplings compete.", "A coupling's neighbours are the number of such pairs that an atom of its first site has, on average.", "With the same couplings, quantum spins S would have mean-field and Curie–Weiss temperatures (S + 1)/S times as large as these classical ones.", "With a U the couplings and magnons may still be too strong. Classical spins order too low, which can hide that in the temperature.", "The remaining notes are on the crystal's structure and ground state.", "The gap in r²SCAN+U may be too narrow, but a U on Mo or W can also open a gap in a crystal that is really a metal.", "r²SCAN+U can choose the wrong magnetic order, or give one to a crystal that really has none."], "structure": {"cell": {"a": 7.395, "b": 10.463, "c": 8.411, "beta": 107.02}, "sites": [["K", "4e", 0.1738, 0.1753, 0.0591], ["Mo", "4e", 0.2333, 0.5996, 0.2602], ["P", "4e", 0.1318, 0.6011, 0.8259], ["P", "4e", 0.445, 0.6404, 0.6961], ["O", "4e", 0.0102, 0.0017, 0.2171], ["O", "4e", 0.0728, 0.7317, 0.7462], ["O", "4e", 0.1295, 0.5972, 0.0028], ["O", "4e", 0.3203, 0.6059, 0.5245], ["O", "4e", 0.345, 0.5739, 0.8229], ["O", "4e", 0.3574, 0.0847, 0.761], ["O", "4e", 0.4603, 0.7172, 0.2378]], "relaxed_in": "r²SCAN+U (U = 2.7 eV on Mo)", "starting_structure": "a measured one from the Crystallography Open Database"}, "values": {"neel_temperature_K": 5.3, "mean_field_temperature_K": 8.8, "curie_weiss_temperature_K": -3.7, "model_keeps_the_order": true, "magnon_bandwidth_meV": 2.0, "fastest_magnon_speed_km_per_s": 0.7, "slowest_magnon_speed_km_per_s": 0.18, "mean_spins_with_what_they_induce_μB": {"Mo": 3.0}, "chief_couplings": [{"pair": "Mo–Mo", "distance_Å": 5.15, "neighbours": 1, "spins": "opposed", "J_meV": 0.22}, {"pair": "Mo–Mo", "distance_Å": 5.18, "neighbours": 1, "spins": "parallel", "J_meV": -0.15}, {"pair": "Mo–Mo", "distance_Å": 5.25, "neighbours": 2, "spins": "opposed", "J_meV": -0.32}, {"pair": "Mo–Mo", "distance_Å": 6.24, "neighbours": 2, "spins": "parallel", "J_meV": 0.43}, {"pair": "Mo–Mo", "distance_Å": 6.38, "neighbours": 1, "spins": "opposed", "J_meV": -0.04}, {"pair": "Mo–Mo", "distance_Å": 6.58, "neighbours": 2, "spins": "opposed", "J_meV": -0.58}, {"pair": "Mo–Mo", "distance_Å": 7.01, "neighbours": 1, "spins": "parallel", "J_meV": -0.05}]}, "ground_state": {"method": "r²SCAN+U", "program": "dft", "energy_above_hull_meV_per_atom": 0, "magnetic_order": "antiferromagnetic"}, "notes_on_the_results": {"notes": ["They are fitted to E = −Σ J e·e over pairs of unit vectors, so a positive J favours parallel spins. There are 7 couplings, out to 7.0 Å, which take in those of longer bonds. The fit misses the energies by 0.01 meV per spin, where those energies span 2.7 meV per spin.", "All of one atom's couplings add up to: Mo +2.28 meV. In such a sum each counts as positive where it favours this order. In the model, parallel spins lie 1.6 meV per spin above this order, with the structure held.", "In the model this order is stable against every small turn, so no spiral, canting or other order lies lower."]}, "run_times": {"this_property": ["r²SCAN+U single point, 14 runs (spin-polarised): from 15 s (44 atoms, 20 k-points) to 55 s (88 atoms, 12 k-points) on 16 vCPUs, summing to 7.7 min.", "UppASD, classical Heisenberg Monte Carlo temperature scan with the model's ground state and spin waves (8 spins and 40 couplings per cell, supercells of some thousands of spins): 15 s on 16 vCPUs (Intel Xeon).", "Together these used 2.1 vCPU-hours."]}}